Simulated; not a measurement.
{"formula": "Ba2Mg(BO3)2", "space_group": "R-3m", "property": "refractive index and optical absorption", "method": {"name": "r²SCAN by independent particles, moved to HSE06's gap, without excitons, local fields, phonons or spin–orbit coupling", "program": "dft", "known_error": "In our tests on 54 crystals with direct gaps over 1.2 eV, it missed the refractive index measured below the gap by 3% on average, while Abbe numbers were about a quarter too high, and absorption near the edge was often only half the measured."}, "notes": ["The onsets share the error of HSE06's gap. In our tests on 19 crystals other than halides to which it gave over 6 eV, HSE06 missed the measured gap, mostly an edge of absorption, by 0.65 eV on average, and was usually too narrow.", "The remaining notes are on the crystal's structure and ground state.", "The gap in r²SCAN is typically 20 to 30% too narrow, by our tests."], "structure": {"cell": {"a": 5.352, "c": 16.565}, "sites": [["Ba", "6c", 0, 0, 0.2238], ["Mg", "3a", 0, 0, 0], ["B", "6c", 0, 0, 0.4101], ["O", "18h", 0.1495, 0.8505, 0.5908]], "relaxed_in": "r²SCAN", "starting_structure": "a measured one from the Crystallography Open Database"}, "values": {"refractive_index_at_long_wavelengths": 1.78, "electronic_permittivity": 3.18, "refractive_index_at_589_nm": 1.8, "refractive_index_at_589_nm_by_polarisation": {"across c": 1.83, "along c": 1.74}, "birefringence_at_long_wavelengths": 0.083, "birefringence_at_589_nm": 0.088, "abbe_number": 60, "onset_of_direct_absorption_at_1_per_μm_eV": 7.21, "onset_above_band_gap_eV": 0.6, "onset_of_direct_absorption_at_10_per_μm_eV": 7.43, "direct_absorption_at_589_nm_per_μm": 0, "efficiency_of_an_ideal_solar_cell_0.5_μm_thick_by_direct_absorption_percent": 0.0}, "ground_state": {"method": "r²SCAN", "program": "dft", "energy_above_hull_meV_per_atom": 0, "magnetic_order": "none"}, "notes_on_the_results": {"notes": ["Every transition is moved up by 0.99 eV, which makes the least direct gap 6.61 eV, as in HSE06. That is also its band gap.", "The transition across r²SCAN's least direct gap, at Γ, is forbidden or nearly so: its Kane energy 2|p|²/m is under 0.01 eV. The first transition at that point whose mean Kane energy is 1 eV or more lies 0.64 eV higher.", "Direct absorption that is under 1 per μm, but can still matter in a thick piece, begins at the least direct gap of 6.61 eV.", "Some polarisation reaches 1 per μm at 7.17 eV, and at 7.38 eV all of them do, a spread of 0.21 eV. By axis, it is first reached at 7.17 eV across c and 7.38 eV along c.", "Up to 14 eV, the mean ε₂, smoothed, has peaks of 4.1 at 9.1 eV and 4.2 at 10.1 eV."]}, "run_times": {"this_property": ["HSE06 single point with band energies (11 atoms, 50 k-points, bands at 1 k-point): 14 s on 16 vCPUs (AMD EPYC).", "r²SCAN single point with independent-particle optics, 2 runs (11 atoms, 128 k-points): 7 s (1 k-point for the optics, 32 empty bands) and 4.1 min (44 empty bands) on 4 vCPUs (AMD EPYC).", "Together these used 21 vCPU-minutes."]}}